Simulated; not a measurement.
{"formula": "C9H24Cl2N2O", "space_group": "P-1", "property": "refractive index and optical absorption", "method": {"name": "r²SCAN+rVV10 by independent particles, moved to HSE06's gap, without excitons, local fields, phonons or spin–orbit coupling", "program": "dft", "known_error": "In our tests on three crystals of molecules or rare-gas atoms the refractive index was 6 to 9% too high, partly because their relaxed cells are denser than the measured ones."}, "notes": ["The onsets rest on HSE06's gap, which is too narrow in such crystals, and leave out excitons, which lower a real edge and so take back much of that error, or reverse it. In our two tests, that gap lay 0.3 and 0.4 eV above the measured edge of absorption.", "The remaining notes are on the crystal's structure and ground state.", "In a crystal of molecules, the gap in r²SCAN+rVV10 was typically 35 to 45% narrower than by G₀W₀ in our tests."], "structure": {"cell": {"a": 6.129, "b": 9.804, "c": 11.227, "alpha": 84.61, "beta": 87.54, "gamma": 83.34}, "sites": [["C", "2i", 0.0056, 0.279, 0.0204], ["C", "2i", 0.1192, 0.7945, 0.6458], ["C", "2i", 0.1792, 0.7568, 0.7756], ["C", "2i", 0.1947, 0.2907, 0.8227], ["C", "2i", 0.2282, 0.2852, 0.9561], ["C", "2i", 0.2608, 0.4357, 0.5751], ["C", "2i", 0.3284, 0.8532, 0.819], ["C", "2i", 0.336, 0.1753, 0.5832], ["C", "2i", 0.4039, 0.3077, 0.623], ["H", "2i", 0.0113, 0.7242, 0.6162], ["H", "2i", 0.0371, 0.8998, 0.6343], ["H", "2i", 0.0797, 0.7987, 0.0163], ["H", "2i", 0.0944, 0.6211, 0.9904], ["H", "2i", 0.0814, 0.3811, 0.7945], ["H", "2i", 0.1126, 0.1389, 0.1617], ["H", "2i", 0.0879, 0.431, 0.6013], ["H", "2i", 0.1291, 0.3052, 0.1855], ["H", "2i", 0.1259, 0.1989, 0.801], ["H", "2i", 0.1646, 0.1633, 0.6083], ["H", "2i", 0.2467, 0.9586, 0.8151], ["H", "2i", 0.2688, 0.7889, 0.5894], ["H", "2i", 0.2566, 0.6504, 0.7883], ["H", "2i", 0.2747, 0.4451, 0.4775], ["H", "2i", 0.3144, 0.5275, 0.6076], ["H", "2i", 0.3483, 0.4133, 0.0585], ["H", "2i", 0.3361, 0.1907, 0.984], ["H", "2i", 0.3786, 0.8231, 0.9105], ["H", "2i", 0.3518, 0.1792, 0.4857], ["H", "2i", 0.4763, 0.8524, 0.7615], ["H", "2i", 0.4406, 0.0853, 0.6212], ["H", "2i", 0.4246, 0.6833, 0.4049], ["H", "2i", 0.477, 0.3861, 0.7798], ["H", "2i", 0.4789, 0.7842, 0.2142], ["O", "2i", 0.3299, 0.4043, 0.9735], ["N", "2i", 0.0316, 0.2392, 0.1504], ["N", "2i", 0.4086, 0.3003, 0.7575], ["Cl", "2i", 0.2298, 0.9351, 0.1777], ["Cl", "2i", 0.3004, 0.4522, 0.2459]], "relaxed_in": "r²SCAN+rVV10", "starting_structure": "a measured one from the Crystallography Open Database"}, "values": {"refractive_index_at_long_wavelengths": 1.57, "electronic_permittivity": 2.48, "refractive_index_at_589_nm": 1.59, "refractive_index_at_589_nm_by_polarisation": {"at 32° from a": 1.58, "at 42° from c": 1.58, "at 23° from b": 1.59}, "birefringence_at_long_wavelengths": 0.012, "birefringence_at_589_nm": 0.013, "abbe_number": 62, "onset_of_direct_absorption_at_1_per_μm_eV": 7.02, "onset_above_band_gap_eV": 0.1, "onset_of_direct_absorption_at_10_per_μm_eV": 7.61, "direct_absorption_at_589_nm_per_μm": 0, "efficiency_of_an_ideal_solar_cell_0.5_μm_thick_by_direct_absorption_percent": 0.0}, "ground_state": {"method": "r²SCAN+rVV10", "program": "dft", "energy_above_hull_meV_per_atom": 89, "magnetic_order": "none"}, "notes_on_the_results": {"notes": ["Every transition is moved up by 0.95 eV, which makes the least direct gap 6.93 eV, as in HSE06. That is also its band gap, to within 0.02 eV.", "The transition across r²SCAN+rVV10's least direct gap, at Γ, is forbidden or nearly so: its Kane energy 2|p|²/m is under 0.01 eV. The first transition at that point whose mean Kane energy is 1 eV or more lies 1.22 eV higher.", "The polarisations' onsets lie close together: their spread, from where one reaches 1 per μm to where all do, is 0.07 eV.", "Up to 14 eV, the mean ε₂, smoothed by 0.1 eV, has a peak of 3.4 at 11.2 eV.", "The remaining notes are on the crystal's structure and ground state.", "Its volume ends 5% smaller than in the measured structure from which it began. The calculation leaves out thermal and zero-point expansion."]}, "run_times": {"this_property": ["HSE06 single point with band energies (76 atoms, 8 k-points, bands at 6 k-points): 42 s on 32 vCPUs (Intel Xeon).", "r²SCAN+rVV10 single point with independent-particle optics (76 atoms, 32 k-points, 270 bands, k·p interpolation between the k-points): 2.4 min on 16 vCPUs (Intel Xeon).", "r²SCAN+rVV10 single point with independent-particle optics (76 atoms, 32 k-points, 1 k-point for the optics, 126 empty bands): 43 s on 16 vCPUs (Intel Xeon).", "Together these used 71 vCPU-minutes."]}}